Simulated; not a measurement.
{"formula": "SrAuAl", "space_group": "P6_3/mmc", "property": "plasma frequency and Fermi velocity", "method": {"name": "r²SCAN", "program": "The DFT code and BoltzTraP2 26.3.1", "known_error": "In our tests on 28 metals, its plasma frequencies missed the measured ones by 13% in the median and were mostly too high, most of all in the magnets Fe and FeSn, at 1.7 and 2.6 times the measured."}, "notes": ["BoltzTraP2 interpolated the bands from 288 irreducible k-points. The sums over the Fermi surface are at 300 K, without spin–orbit coupling. The plasma frequency is Drude's, unscreened. All electrons are taken to have one mean free path λ, which isn't calculated. Correlations that make electrons heavier are left out."], "caution": "The crystal's structure or ground state is in some doubt; see the notes after the results.", "structure": {"cell": {"a": 4.476, "c": 9.007}, "sites": [["Sr", "2a", 0, 0, 0], ["Au", "2c", "1/3", "2/3", 0.25], ["Al", "2d", "1/3", "2/3", 0.75]], "relaxed_in": "r²SCAN", "starting_structure": "a calculated one from the Alexandria database"}, "values": {"plasma_frequency_eV": 5.58, "rms_fermi_velocity_1e5_m_per_s": 7.01, "resistivity_times_mean_free_path_1e-16_ohm_m2": 12.0, "lowest_plasma_frequency_eV": 4.88, "highest_plasma_frequency_eV": 5.91, "resistivity_times_mean_free_path_along_best_axis_1e-16_ohm_m2": 11.3, "resistivity_times_mean_free_path_along_worst_axis_1e-16_ohm_m2": 13.8}, "ground_state": {"method": "r²SCAN", "program": "dft", "energy_above_hull_meV_per_atom": 61, "magnetic_order": "none"}, "notes_on_the_results": {"notes": ["The plasma frequency is 5.91 eV in the ab plane and 4.88 along c, with a root mean square of 5.58. On their own k-mesh, these sums have 0.63 states per eV and atom at the Fermi level.", "The resistivity times λ is 11.3 × 10⁻¹⁶ Ω m² in the ab plane and 13.8 along c, with a harmonic mean of 12.0.", "The remaining notes are on the crystal's structure and ground state.", "The crystal lies 61 meV per atom above another structure of this formula, one from Alexandria in space group P2_13."]}, "run_times": {"this_property": ["r²SCAN single point with band energies, 2 runs (6 atoms, 405 k-points): 13 s (bands at 48 k-points) and 15 s (bands at 135 k-points) on 4 vCPUs (Intel Xeon).", "r²SCAN single point with band energies, 3 runs (6 atoms, 405 k-points): from 4 s to 8 s (both of those: bands at 320 k-points) on 16 vCPUs, summing to 19 s.", "BoltzTraP2, band interpolation and Boltzmann transport, 3 runs (6 atoms, 5 bands): from 11 s (48 irreducible k-points) to 12 s (288 irreducible k-points) on 4 vCPUs (AMD EPYC), summing to 35 s.", "Together these used 9.3 vCPU-minutes."]}}